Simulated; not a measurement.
{"formula": "HfGeO4", "space_group": "I4_1/a", "property": "point defect", "of": {"defect": "Ge on Hf's site"}, "method": {"name": "DD-RSH-CAM supercell at one k-point, with the atoms relaxed from where r²SCAN left them after a search in PBEsol, and corrected for its size, with r²SCAN's changes of energy in a larger supercell of 192 atoms", "program": "VASP 6.6.1, with our DFT code for the band gap and the permittivities, and pydefect 0.10.1 for the correction", "known_error": "This sort of defect wasn't checked systematically, but donors' levels deeper than 0.1 eV were 0.4 eV from measured ones on average, and anion vacancies' 0.2 eV; those tests had no larger supercell and no relaxation in the hybrid."}, "notes": ["Charges from +4 to −2 were calculated, in a supercell of 96 atoms whose images lie 9.7 Å apart. There, at one mean-value k-point, away from Γ, VASP relaxed 37 defect structures with PBEsol, and then, with r²SCAN, the best at each charge that the defect held. A relaxation stops, often at its first step in the second functional, once it is predicted to gain under 4 meV more in the first or 8 meV in the second, and that gain is counted. One that runs out of steps may have up to 50 meV left. The size correction (after Kumagai and Oba) uses a static permittivity of 13.9 to 17.3 by axis.", "An electron that might trap itself beside it wasn't sought. This Ge has no valence electron left to give once the defect's charge is 0, so at +2 and +4 the further holes are on the host's atoms. Only the nearest neighbours are listed, so longer bonds may be left out.", "The remaining notes are on the crystal's structure and ground state.", "The gap in r²SCAN is typically 20 to 30% too narrow, by our tests."], "structure": {"origin_choice": 2, "cell": {"a": 4.854, "c": 10.52}, "sites": [["Hf", "4a", 0, 0.25, 0.125], ["Ge", "4b", 0, 0.25, 0.625], ["O", "16f", 0.1725, 0.0183, 0.2933]], "relaxed_in": "r²SCAN", "starting_structure": "a measured one from the Crystallography Open Database"}, "values": {"host_band_gap_eV": 7.63, "stable_charges": [4, 2, 0, -2], "transition_levels": [{"charges": "+4/+2", "above_valence_band_eV": 1.92, "below_conduction_band_eV": 5.71}, {"charges": "+2/0", "above_valence_band_eV": 2.01, "below_conduction_band_eV": 5.62}, {"charges": "0/-2", "above_valence_band_eV": 4.48, "below_conduction_band_eV": 3.15}]}, "ground_state": {"method": "r²SCAN", "program": "our DFT code", "energy_above_hull_meV_per_atom": 0, "magnetic_order": "none"}, "notes_on_the_results": {"notes": ["VASP then relaxed the perfect cell and eight of the defect's structures in DD-RSH-CAM, on the same lattice. The perfect cell's atoms moved by up to 0.02 Å, which gained 0.30 eV, and the defect's structures were given the same moves beforehand. The valence-band top is the perfect cell's highest level, moved by r²SCAN's step from its k-point to the true top. The gap of 7.63 eV is DD-RSH-CAM's by our DFT code on r²SCAN's structure, plus the 0.12 eV by which relaxing widened it at the cell's k-point. These values leave out spin–orbit coupling, which hardly changes the ground state's gap. DD-RSH-CAM's share of exact exchange falls from 100% at short range to 23% at long range, which is the inverse of the crystal's electronic permittivity, and is half way between at 0.3 Å. Where a band edge is made of d levels whose shell isn't full, DD-RSH-CAM's gap can be far too wide: by 1 to 3 eV in the monoxides from MnO to NiO (Liu et al., 2020, J. Phys.: Condens. Matter 32, 015502). In our tests it is 0.7 eV too wide in TiO₂, whose shell is empty, and in LiCoO₂, whose cobalt has no moment, it is 6.5 eV where HSE06 gives 4.2.", "With r²SCAN, VASP also relaxed the states that are stable or nearly so in a larger supercell, of 192 atoms whose images lie 13.7 Å apart, and corrected them likewise. That changed their energies by +0.34 eV at +4, +0.22 eV at +3, +0.12 eV at +2, −0.03 eV at +1, −0.01 eV at 0, +0.02 eV at −1 and +0.07 eV at −2. DD-RSH-CAM wasn't run in that cell, and its energies at those charges are given the same changes. A still larger cell might move a level by up to as much again, either way.", "As the Fermi level rises through the gap, the defect's charge goes from +4 to +2, then 0, then −2. (+4/+2) lies 1.92 eV above the valence-band top and 5.71 eV below the conduction-band bottom. It takes more than one electron at once (negative U), and there the charge +3 lies 0.16 eV higher. (+2/0) lies 2.01 eV above the valence-band top and 5.62 eV below the conduction-band bottom. It takes more than one electron at once (negative U), and there the charge +1 lies 0.32 eV higher. (0/−2) lies 4.48 eV above the valence-band top and 3.15 eV below the conduction-band bottom. It takes more than one electron at once (negative U), and there the charge −1 lies 0.34 eV higher.", "Counting from the valence-band top, the study from r²SCAN's energies, in HSE06's gap of 6.2 eV, has (+4/+3) at 0.75 eV; (+3/+1) at 0.79 eV; (+1/0) at 0.91 eV; (0/−2) at 3.77 eV. That puts (+4/+3) 5.46 eV, (+3/+1) 5.43 eV, (+1/0) 5.30 eV and (0/−2) 2.44 eV below HSE06's conduction-band bottom. That study's energy at a charge of +1 isn't plain r²SCAN's, whose self-interaction tends to spread a carrier. The trapped hole's energy is taken from its orbital, as calculated in the same structure without that carrier.", "At a charge of 0, it has 6 O at 1.90 to 2.01 Å, where Hf had 8 O at 2.13 to 2.27 Å (of which 2 O are now 2.75 Å away), and lies 0.4 Å off the site. At a charge of −2, it has 8 O at 2.31 to 2.40 Å, where Hf had 8 O at 2.13 to 2.27 Å. At a charge of +2, it has 6 O at 1.86 to 1.98 Å, where Hf had 8 O at 2.13 to 2.27 Å (of which 2 O are now 2.77 to 2.99 Å away), and lies 0.5 Å off the site, and one O atom has moved 1.5 Å off its site, and two O have formed a bond of 1.43 Å. At a charge of +4, it has 6 O at 1.82 to 2.02 Å, where Hf had 8 O at 2.13 to 2.27 Å (of which 2 O are now 2.75 to 2.82 Å away), and lies 0.6 Å off the site, and one O atom has moved 1.3 Å off its site, and two O have formed a bond of 1.39 Å.", "The defect's own relaxation in DD-RSH-CAM gained 0.30 eV at +4, 0.32 eV at +3, 0.22 eV at +2, 0.10 eV at +1, 0.08 eV at 0, 0.02 eV at −1 and 0.08 eV at −2. With self-interaction taken out, the study in r²SCAN traps a hole 0.91 eV from the valence-band top, at a charge of +1. Methods can differ by half an eV or more on such a carrier, even on one structure.", "The following capture's numbers are only for information, and aren't settled, since one of its two states isn't counted as stable. At a charge of −2 the defect can capture a hole from the valence-band top, which frees 4.14 eV. The atoms then move, by 2.3 amu^½ Å in mass-weighted distance, and give 1.27 eV to phonons, so the emission peaks at 2.87 eV. Of that relaxation, 0.33 eV is the correction for the cell's size, mostly for the ions' polarisation beyond it. The motion and its forces are only those within the cell. By the forces that set off that motion, the phonons' mean energy is 58 meV, and so the Huang–Rhys factor is 22. That makes the band 0.64 eV wide at half its height in the cold, and 0.71 eV at 300 K. The two states' parabolas cross 1.6 eV up, which is the classical barrier to capture without light. Any error in DD-RSH-CAM's gap passes into these energies. This capture is at the level (−1/−2), 4.14 eV above the valence-band top and 3.49 eV below the conduction-band bottom. That isn't among the levels above, since the state at a charge of −1 misses being stable by 0.34 eV where it comes nearest. In that state, with one unpaired electron and 41% of the atoms' spin on one Ge, it has 8 O at 2.14 to 2.34 Å, where Hf had 8 O at 2.13 to 2.27 Å.", "In the study in r²SCAN, but for the move of the valence-band top to HSE06's, the last hole at a charge of +4 and +2 is bound hardly more deeply, if at all, than one that traps itself in the perfect crystal, which gains 0.50 eV with its self-interaction avoided. So it may belong or pass to the host, and those charges may not be stable."]}, "run_times": {"this_property": ["Our DFT code, r²SCAN DFPT permittivity and Born charges with their ground state (12 atoms, 75 k-points, further k-points of its own for the field's response): 9 s on 16 vCPUs (AMD EPYC).", "Our DFT code, RPA@r²SCAN dielectric matrix at one q-point with its ground state (12 atoms, 9 k-points, 1,113 empty bands, 150 eV screening cutoff): 14 s on 16 vCPUs (AMD EPYC).", "Our DFT code, DD-RSH-CAM single point (12 atoms, 4×4×4 k-mesh): 21 s on 16 vCPUs (AMD EPYC).", "Our DFT code, DD-RSH-CAM's screened stand-in single point with band energies (12 atoms, 4×4×4 k-mesh, bands at 2 k-points): 41 s on 16 vCPUs (AMD EPYC).", "Our DFT code, r²SCAN single point (12 atoms, 75 k-points): 5 s on 4 vCPUs (Intel Xeon 6975P-C).", "Our DFT code, HSE06 single point with band energies (12 atoms, 4×4×4 k-mesh, bands at 2 k-points): 31 s on 16 vCPUs (AMD EPYC).", "Our DFT code, r²SCAN single point with band energies (12 atoms, 147 k-points, bands at 4 k-points): 5 s on 4 vCPUs (Intel Xeon 6975P-C).", "Our DFT code, r²SCAN DFPT Γ-point phonons, permittivity and Born charges with their ground state (12 atoms, 75 k-points, further k-points of its own for the field's response): 48 s on 4 vCPUs (Intel Xeon 6975P-C).", "pydefect, finite-size charge corrections, 65 runs: 1 to 8 s each on 4 vCPUs, summing to 3.0 min.", "Its runs, timed or not, include those on the perfect crystal, and the semilocal search for the defect's structures."]}}